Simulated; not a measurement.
{"formula": "Lu(SeO3)F", "space_group": "P2_1/m", "property": "refractive index and optical absorption", "method": {"name": "r²SCAN by independent particles, moved to HSE06's gap, without excitons, local fields, phonons or spin–orbit coupling", "program": "dft", "known_error": "In our tests on 54 crystals with direct gaps over 1.2 eV, it missed the refractive index measured below the gap by 3% on average, while Abbe numbers were about a quarter too high, and absorption near the edge was often only half the measured."}, "notes": ["Local fields, which are strong in a molecule or a molecular ion, would lower the index most along its bonds, and can halve the birefringence.", "r²SCAN puts lutetium's filled 4f level too high, so it may form the valence top here or mix into it, where a real crystal's doesn't.", "Coordinates of k are in the reciprocal axes of the conventional cell.", "The remaining notes are on the crystal's structure and ground state.", "The gap in r²SCAN is typically 20 to 30% too narrow, by our tests."], "structure": {"cell": {"a": 4.304, "b": 6.89, "c": 6.485, "beta": 95.08}, "sites": [["Lu", "2e", 0.0382, 0.25, 0.129], ["Se", "2e", 0.8181, 0.25, 0.6472], ["O", "2e", 0.0809, 0.25, 0.4732], ["O", "4f", 0.0499, 0.5725, 0.1796], ["F", "2e", 0.5372, 0.25, 0.1368]], "relaxed_in": "r²SCAN", "starting_structure": "a calculated one from the Materials Project"}, "values": {"refractive_index_at_long_wavelengths": 1.73, "electronic_permittivity": 2.99, "refractive_index_at_589_nm": 1.75, "refractive_index_at_589_nm_by_polarisation": {"nearly perpendicular to the bc plane": 1.64, "along b": 1.77, "at 7° from c": 1.84}, "birefringence_at_long_wavelengths": 0.187, "birefringence_at_589_nm": 0.201, "abbe_number": 45, "onset_of_direct_absorption_at_1_per_μm_eV": 5.53, "onset_above_band_gap_eV": 0.12, "onset_of_direct_absorption_at_10_per_μm_eV": 6.13, "direct_absorption_at_589_nm_per_μm": 0, "efficiency_of_an_ideal_solar_cell_0.5_μm_thick_by_direct_absorption_percent": 0.0}, "ground_state": {"method": "r²SCAN", "program": "dft", "energy_above_hull_meV_per_atom": 2, "magnetic_order": "none"}, "notes_on_the_results": {"notes": ["Every transition is moved up by 1.06 eV, which makes the least direct gap 5.53 eV, as in HSE06. The band gap in HSE06 is 5.41 eV, and without phonons nothing is absorbed between the two.", "The transition across r²SCAN's least direct gap, at the zone-boundary point k = (0.5, 0, −0.5), is weak: its Kane energy 2|p|²/m is 0.37 eV, as a mean over polarisations. The first transition at that point whose mean Kane energy is 1 eV or more lies 2.02 eV higher.", "Some polarisation reaches 1 per μm at 5.53 eV, and at 6.03 eV all of them do, a spread of 0.50 eV. The first polarisation lies along b and the last along a, 90° apart.", "Up to 13 eV, the mean ε₂, smoothed, has peaks of 4.0 at 7.5 eV, 3.3 at 10.3 eV and 3.6 at 12.6 eV.", "The onsets share the error of HSE06's gap. In our tests on crystals other than halides to which it gave 4 to 6 eV, HSE06 missed 14 measured band gaps by 0.4 eV on average, nearly always too narrow, and 28 edges of absorption by as much, either way."]}, "run_times": {"this_property": ["HSE06 single point with band energies (12 atoms, 36 k-points, bands at 4 k-points): 19 s on 16 vCPUs (AMD EPYC).", "r²SCAN single point with independent-particle optics, 2 runs (12 atoms, 90 k-points): 21 s (1 k-point for the optics, 33 empty bands) and 3.7 min (50 empty bands) on 4 vCPUs (AMD EPYC).", "Together these used 21 vCPU-minutes."]}}